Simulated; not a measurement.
{"formula": "Bi6CrO12", "space_group": "R-3", "property": "elastic stiffness", "method": {"name": "r²SCAN, from the stresses under strains of about 1% with the atoms relaxed, at 0 K", "program": "dft", "known_error": "In our tests of r²SCAN on semiconductors and insulators without moments, the bulk modulus was typically 6% from the measured one (167 crystals), and the shear modulus 4%, mostly too high (57)."}, "notes": ["The constants are the independent ones, in Voigt's notation, with x along a and y in the plane of a and b.", "The values leave out spin–orbit coupling."], "structure": {"cell": {"a": 10.224, "c": 9.238}, "sites": [["Bi", "18f", 0.05, 0.244, 0.6621], ["Cr", "3a", 0, 0, 0], ["O", "18f", 0.0412, 0.2043, 0.3882], ["O", "18f", 0.0413, 0.1669, 0.8878]], "relaxed_in": "r²SCAN", "starting_structure": "a calculated one from the Alexandria database"}, "values": {"bulk_modulus_GPa": null, "shear_modulus_GPa": null, "young_modulus_GPa": null, "poisson_ratio": null, "elastically_stable": false, "elastic_constants_GPa": {"C11": 108, "C12": 61.9, "C13": 48.5, "C33": 198, "C44": 9.6, "C14": 17.4, "C15": -1.5}, "density_g_per_cm3": 8.92}, "ground_state": {"method": "r²SCAN", "program": "dft", "energy_above_hull_meV_per_atom": 141, "magnetic_order": "none"}, "notes_on_the_results": {"notes": ["The crystal is mechanically unstable, and has no moduli: a strain in the proportions ε₁ = −0.3, ε₂ = 0.3, ε₄ = 1, ε₆ = −0.1 lowers its energy.", "The remaining notes are on the crystal's structure and ground state.", "At its size, the gap in r²SCAN is typically 20 to 40% too narrow, by our tests, and can be under half the real one."]}, "run_times": {"this_property": ["r²SCAN relaxation in a fixed cell for the elastic constants, 5 runs (19 atoms, 176 k-points): from 11 s (1 step) to 64 s (6 steps) on 16 vCPUs (AMD EPYC), summing to 4.0 min.", "r²SCAN single point for the elastic constants (19 atoms, 176 k-points): 8 s on 16 vCPUs (AMD EPYC).", "Together these used 66 vCPU-minutes."]}}